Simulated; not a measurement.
{"step": "Si2H6* → 2 SiH3*", "covered_by": "Cl*, 12 in the cell, or 8.9 a nm²", "face": "Mo₃Si(110)", "about": "Part of a network of reactions for the thermal atomic layer deposition of Mo3Si on itself. The slab was cut from the crystal at rev-vdW-DF2's lattice (a = 4.891 Å), and is 6.7 Å thick, with its lowest 44% of atoms held and Si outermost. In rev-vdW-DF2 it had the lowest surface energy of 15 endings of 5 low-index faces that aren't polar, each in its smallest cell, at chemical potentials midway between those of the film's equilibria with its two neighbouring solids. In rev-vdW-DF2's tests of this slab with Cl, CO and an adatom, a finer k-mesh than the energies' moved an energy of adsorption by up to 0.008 eV (0.5%), a wider cell (where the site was the same) by 0.005 eV (0.3%), and more held layers by 0.05 eV (3.1%), where the percentages are of those energies' mean size.", "method": "Plane-wave PAW DFT in our DFT code. rev-vdW-DF2 made the structures and vibrations, from starts that learned potentials proposed, and r²SCAN+rVV10, optB88-vdW and RPBE are single points on those structures. optB88-vdW is close kin to rev-vdW-DF2, so their agreement shows little. RPBE has no dispersion, so it binds large fragments too weakly, to the slab and to each other. A star marks what is adsorbed. Energies are electronic, with no zero-point energy unless they say so. PET-MAD ran with D3 dispersion. The slab is Mo48Si24, with its lowest 32 atoms held, in a cell of 1.35 nm² by 27.5 Å, with a dipole correction. Its k-mesh is 2×2 shifted for structures and 3×3 shifted for energies, which are extrapolated from a Gaussian smearing of 0.2 eV. Each energy had a search for lower electronic states. rev-vdW-DF2's also tested for a magnet, and the other methods have spin only where it found one. In a bond or a structure the slab's atoms are marked (s) and the layer's (l), and z is from the slab's highest atom under the layer alone. Atoms count as bonded within 1.22 times the sum of their covalent radii plus 0.1 Å, and hollows of different stacking aren't told apart. Wavenumbers are with the slab held still, so by the reduced mass the stretch of a bond to one of its atoms is too low, by up to about half where that atom is much the lighter. The layer is held still too, so the stretch of a heavy atom's bond to one of its light atoms can be several times too low. The layer's copies are spectators, and whatever the equation names is added to them. Every structure has that same count, which stay whole on the slab but are arranged anew, and its energy is taken against the layer alone, as its own search arranged it, which needn't be the lowest way. What is added can squeeze the spectators into the rest of a small cell, which can cost more than on a wide face at this coverage. Only a metal atom that is added, bare or in a complex, may bond to spectators, and not if one of its ligands is their like. Any other bond to one counts as another species, and so as another step. Whether such a layer would form, or last at a process's temperature, isn't tested here. Each reactant and product is at its lowest found, in a cell of its own with the whole layer. But Si2H6* was sought by landing the free molecule, so a lower form may lie behind a barrier. A path may pass through such a form, and the values still count from the given one.", "the_layer_alone_in_rev-vdW-DF2": {"copies_by_their_bonds": {"Cl to 1 Mo": 4, "Cl to 1 Si": 4, "Cl to 1 Mo and 1 Si": 4}}, "search": "The learned potential PET-MAD began 36 scans and 80 guesses with the bonds half made, tried tops in 64 further arrangements of the spectators, and refined the lowest.", "known_errors": ["Against 15 barriers of small molecules on Ru, Rh, Ir and NiAl, derived from measurements (three are those of functionals that match molecular beams, one of them RPBE), the mean absolute error was 0.41 eV (46% of the mean size) in rev-vdW-DF2, 0.50 (55%) in r²SCAN+rVV10, 0.35 (39%) in optB88-vdW and 0.16 (18%) in RPBE. On average rev-vdW-DF2 put the 7 from the gas 0.56 eV (77%) too low, the 5 splittings on the surface 0.29 eV (31%) too low and the 3 recombinations 0.28 eV (22%) too high. In rev-vdW-DF2, 29 differences between them of over 0.2 eV (0.87 on average) were 58% off, and 86% had the right sign. So rev-vdW-DF2 missed our pass mark (0.2 eV and 25%, with differences under 50% off and 85% right in sign). RPBE met it. Trends between faces are barely tested. No measured case had a halogen, a precursor or a large ligand, or was on Mo or a silicide.", "That check is of clean faces. Among spectators only two values were checked, water's binding among O on Ru and CO's barrier to burning among O on Rh (with 0.44 of a layer, against the measured 0.5), and the mean absolute error was 0.18 eV (20% of the mean size) in rev-vdW-DF2, 0.33 (37%) in r²SCAN+rVV10, 0.18 (21%) in optB88-vdW and 0.27 (30%) in RPBE. These are too few for a pass.", "A lower arrangement may exist. A fragment that is no step's reactant has seldom had such a start.", "Of 161 random states and tops on covered faces, a search twice as long from another seed found one lower by over 0.1 eV for 29 (18%), by 1.12 eV at most, and only a higher one for 25. It found one for 1 of the 2 that had none.", "In 14 random cases with no spin in the narrower cells, VASP's r²SCAN+rVV10 gave the saddles' heights over their two ends within 0.008 eV of this program's on average (1.0% of their mean size), and 0.04 eV at worst."], "outcome": "Its barrier is unknown, which doesn't show that the step is slow. The search with the potential found no path from these reactants to these products. That may mean that the layer leaves it no room or reacts with it, or only that the search failed.", "reaction_energy_eV": {"covered": {"rev-vdW-DF2": 1.38, "r²SCAN+rVV10": 1.43, "optB88-vdW": 1.62, "RPBE": 2.92, "range": "1.54 eV, 84% of their mean size (0.24 eV without RPBE)", "signs": "agree"}}, "notes": ["Si2H6* is bound differently on the clean face (Si to 2 Mo and 2 Si; H to 1 Mo; Si to 1 Mo and 1 Si; H to 1 Si), so the two faces' values are of unlike states."], "doubts": ["Some of these results are doubtful; see the notes after them."], "notes_on_the_results": {"doubts": ["In rev-vdW-DF2 1 of 5 starts of Si2H6* didn't stay as they were. The lowest of those became 2 SiH3*, 1.91 eV above the given state, which may be short-lived."]}, "run_times": ["a search for a fragment's layers with the learned potential PET-MAD (92 atoms): 3,029 s on 16 vCPUs (AMD EPYC).", "anneals by molecular dynamics, and relaxations with a learned potential, and not DFT (84 atoms): 100 s on one shared H100.", "relaxations with a learned potential, and not DFT (84 atoms): 2 s on one shared H100.", "rev-vdW-DF2 relaxation of a slab in our DFT code, 4 runs (84 atoms): 75 to 101 s each on 16 vCPUs (AMD EPYC).", "rev-vdW-DF2 single point on a slab in our DFT code, with a search for lower electronic states (84 atoms): 271 s on 16 vCPUs (AMD EPYC).", "a search for a fragment's poses with the learned potential PET-MAD (80 atoms): 496 s on 16 vCPUs (AMD EPYC).", "a search for a step's saddles with the learned potential PET-MAD, 2 runs (80 to 92 atoms): 965 to 1,778 s each on 16 vCPUs (AMD EPYC).", "a search for a fragment's poses among spectators with the learned potential PET-MAD (92 atoms): 957 s on 16 vCPUs (AMD EPYC)."]}